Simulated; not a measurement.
{"formula": "IrTeI", "space_group": "P2_1/m", "property": "effective masses", "method": {"name": "r²SCAN+rVV10 without spin–orbit coupling or phonons, as the bare bands' conductivity masses, averaged over each edge's carriers at 300 K", "program": "The DFT code and BoltzTraP2 26.3.1", "known_error": "In our tests against HSE06 with spin–orbit coupling, r²SCAN's mean masses were 8% off for the electrons of 12 semiconductors and 13% off for the holes of nine, which were mostly too light."}, "notes": ["The layers lie in the bc plane.", "A carrier's mass is the harmonic mean over directions.", "The distance to the next band is the least at one k-point, among the states within 0.1 eV of the edge.", "Spin–orbit coupling on its heavy atoms can change the masses markedly.", "Coordinates of k are in the reciprocal axes of the conventional cell."], "caution": "The crystal's structure or ground state is in some doubt; see the notes after the results.", "values": {"electron_mass_mₑ": 0.42, "electron_masses_by_direction_mₑ": {"at 13° from the normal to the ab plane": 0.22, "at 13° from a": 0.65, "along b": 0.89}, "electron_mass_within_layers_mₑ": 0.36, "electron_density_of_states_mass_mₑ": 0.74, "effective_density_of_conduction_states_at_300_K_per_cm3": 1.6e+19, "conduction_bottom_at": "near k = (0.3, 0, −0.45)", "distance_to_the_next_conduction_band_eV": 0.68, "hole_mass_mₑ": 0.83, "hole_masses_by_direction_mₑ": {"at 4° from the normal to the ab plane": 0.51, "along b": 0.92, "at 4° from a": 1.7}, "hole_mass_within_layers_mₑ": 0.66, "hole_density_of_states_mass_mₑ": 2.4, "effective_density_of_valence_states_at_300_K_per_cm3": 9.6e+19, "valence_top_at": "near k = (0.29, 0, 0.39)", "distance_to_the_next_valence_band_eV": 0.53}, "structure": {"cell": {"a": 6.125, "b": 3.914, "c": 6.985, "beta": 91.29}, "sites": [["Ir", "2e", 0.0054, 0.25, 0.2412], ["Te", "2e", 0.782, 0.25, 0.9192], ["I", "2e", 0.2407, 0.25, 0.5863]], "relaxed_in": "r²SCAN+rVV10", "starting_structure": "a calculated one from the Alexandria database"}, "ground_state": {"method": "r²SCAN+rVV10", "program": "dft", "energy_above_hull_meV_per_atom": 57, "magnetic_order": "none"}, "notes_on_the_results": {"notes": ["The remaining notes are on the crystal's structure and ground state.", "In our tests on compounds of Rh, Ir, Pd, Pt or Au with oxygen or a halogen, so narrow a gap in r²SCAN+rVV10 was typically 45 to 65% narrower than HSE06's, which may itself be too wide."]}, "run_times": {"this_property": ["r²SCAN+rVV10 single point with band energies, 2 runs (6 atoms, 144 k-points): 17 s (bands at 95 k-points) and 24 s (bands at 2 k-points) on 4 vCPUs (Intel Xeon).", "r²SCAN+rVV10 single point with band energies, 4 runs (6 atoms, 144 k-points): from 8 s (bands at 283 k-points) to 14 s (bands at 320 k-points) on 16 vCPUs (Intel Xeon), summing to 43 s.", "BoltzTraP2, band interpolation and Boltzmann transport (6 atoms, 4 bands, 594 irreducible k-points): 6 s on 4 vCPUs (AMD EPYC).", "Together these used 15 vCPU-minutes."]}}